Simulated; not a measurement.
{"formula": "Pd2AgBi2", "space_group": "Immm", "property": "relaxed structure and formation energy", "method": {"name": "r²SCAN", "program": "dft", "known_error": "On compounds other than oxides and halides in our tests, it missed measured formation enthalpies by 0.06 eV per atom and volumes by 1.6% on average. Its competing phases and elements may have used any of our builds. Put on one zero, their energies agreed within 0.13 meV per atom in nine of ten, but about one magnetic run in fifty ended in another state."}, "notes": ["A learned potential took the relaxation's first steps, and DFT finished it. No distortion of lower symmetry was looked for, except any that an order of spins or orbitals brings, so the crystal may be unstable against one.", "The values with spin–orbit coupling rest on a further run, with no atom moved. All the others leave it out. In our tests on four compounds of Pb, formation energies lay 0.12 eV per atom below measured enthalpies on average without the coupling, and 0.03 below with it.", "The hull is built from a list of measured and predicted phases of these elements, in the same method. Most of those were relaxed by a learned potential and then loosely by DFT, which in a few left the potential's cell as it was.", "In our tests the cohesive energies of 22 transition metals missed by 0.4 eV per atom on average, and a compound carries its elements' errors in proportion.", "Without spin–orbit coupling, which lowers free atoms of Tl, Pb, Bi and Po, the cohesive energy is too high.", "The states at the Fermi level are averaged over about 0.1 eV.", "The formation energy is relative to fcc Pd (ferromagnetic in r²SCAN, unlike the real metal; the moments lower that metal by about 10 meV per Pd atom), fcc Ag and rhombohedral Bi.", "Our list of phases has no other structure of this formula, so none was compared."], "structure": {"cell": {"a": 4.134, "b": 6.244, "c": 8.151}, "sites": [["Pd", "4g", 0, 0.2803, 0], ["Ag", "2b", 0, 0.5, 0.5], ["Bi", "4i", 0, 0, 0.2935]], "relaxed_in": "r²SCAN", "before_relaxation": {"source": "a calculated one from the Alexandria database", "space_group": "Immm", "cell": {"a": 4.102, "b": 6.388, "c": 8.269}, "sites": [["Pd", "4g", 0, 0.283, 0], ["Ag", "2b", 0, 0.5, 0.5], ["Bi", "4i", 0, 0, 0.2946]]}}, "values": {"formation_energy_eV_per_atom": -0.122, "energy_above_hull_meV_per_atom": 117, "cohesive_energy_eV_per_atom": 3.25, "band_gap_eV": 0.0, "states_at_fermi_level_per_eV_per_atom": 0.42, "unenhanced_sommerfeld_coefficient_mJ_per_K2_per_mol_of_atoms": 0.98, "density_g_per_cm3": 11.66, "volume_Å3_per_atom": 21.04, "magnetic_order": "none", "formation_energy_with_spin_orbit_eV_per_atom": -0.074, "band_gap_with_spin_orbit_eV": 0.0, "states_at_fermi_level_with_spin_orbit_per_eV_per_atom": 0.4, "dimensions_of_bonding": 3, "is_polar": false, "nearest_neighbours_Å": {"Pd–Ag": 2.71, "Pd–Bi": 2.96}, "neighbours": {"Pd": "2 Ag at 2.71 Å, 1 Pd at 2.74 Å and 6 Bi (2 at 2.96 and 4 at 3.00 Å)", "Ag": "4 Pd at 2.71 Å and 8 Bi (4 at 3.16 and 4 at 3.55 Å)", "Bi": "6 Pd (2 at 2.96 and 4 at 3.00 Å), 4 Ag (2 at 3.16 and 2 at 3.55 Å) and 1 Bi at 3.37 Å"}, "lowest_mixture_of_other_formulas": [{"formula": "PdBi", "space_group": "P6_3/mmc", "share_of_atoms": 0.8, "formation_energy_eV_per_atom": -0.298, "structure_is_from": "the Materials Project"}, {"formula": "Ag", "share_of_atoms": 0.2}], "energy_above_that_mixture_meV_per_atom": 117}, "notes_on_the_results": {"notes": ["No lower state came from starting with parallel spins."]}, "run_times": {"relaxation_and_ground_state": ["The learned potential PET-MAD, first guess at the structure, which DFT may not use (5 atoms): 13 s on 4 vCPUs (AMD EPYC).", "r²SCAN single point, 5 runs (5 atoms): from 7 s (288 k-points, light settings) to 16 s (864 k-points) on 4 vCPUs (Intel Xeon), summing to 52 s.", "r²SCAN relaxation (5 atoms, 360 k-points, 6 steps): 41 s on 4 vCPUs (Intel Xeon).", "r²SCAN single point with band energies (5 atoms, 576 k-points, bands at 331 k-points): 20 s on 4 vCPUs (Intel Xeon).", "r²SCAN single point with density of states (5 atoms, 256 k-points, 2,048-point k-mesh for the density of states): 15 s on 4 vCPUs (Intel Xeon).", "r²SCAN+SOC single point with density of states (5 atoms, 256 k-points, 2,048-point k-mesh for the density of states): 35 s on 16 vCPUs (Intel Xeon).", "Together these used 19 vCPU-minutes."]}}